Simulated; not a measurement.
{"formula": "NaAl(PO4)F", "space_group": "C2/c", "property": "dielectric response", "method": {"name": "r²SCAN perturbation theory, at 0 K", "program": "dft", "known_error": "In our tests against measurements, in r²SCAN, electronic permittivities of main-group and closed-shell compounds were typically 4% too high (65 crystals), and static ones under 20 were 4% off (85, mostly measured at room temperature)."}, "notes": ["The indices and the reflectance, at normal incidence, hold well below the gap and above the vibrations, and the polarisability is by Clausius and Mossotti's relation. A single permittivity is a mean over directions, and the single index and the reflectance follow from the mean electronic permittivity. The principal indices are listed lowest first, and the birefringence is their spread.", "Tensors have x along a and y in the plane of a and b, and a Born tensor is that of the atom at its site's listed position, with a row for each direction of the field. An element's sites are numbered in the structure's order.", "The listed frequencies are harmonic, at Γ and transverse, with each degenerate set given once. Stability away from Γ wasn't calculated.", "The remaining notes are on the crystal's structure and ground state.", "The gap in r²SCAN is typically 20 to 30% too narrow, by our tests."], "values": {"static_permittivity": 7.06, "electronic_permittivity": 2.47, "ionic_permittivity": 4.59, "refractive_index": 1.57, "principal_refractive_indices": [1.556, 1.576, 1.578], "birefringence": 0.023, "reflectance_below_the_gap": 0.049, "electronic_polarisability_Å3_per_formula_unit": 6.42, "static_permittivity_tensor": [[7.03, 0, -1.06], [0, 5.87, 0], [-1.06, 0, 8.27]], "electronic_permittivity_tensor": [[2.44, 0, 0.03], [0, 2.49, 0], [0.03, 0, 2.46]], "born_charges_e": [{"site": "Na", "mean": 1.09, "tensor": [[1.13, 0, -0.05], [0, 1.09, 0], [-0.08, 0, 1.05]]}, {"site": "Al", "mean": 3.2, "tensor": [[3.14, 0.54, -0.04], [0.51, 3.3, -0.15], [0.36, -0.21, 3.16]]}, {"site": "P", "mean": 3.4, "tensor": [[3.3, 0, 0.39], [0, 3.49, 0], [0.1, 0, 3.42]]}, {"site": "O1", "mean": -1.62, "tensor": [[-1.52, 0.36, 0.24], [0.38, -1.83, -0.49], [0.26, -0.51, -1.52]]}, {"site": "O2", "mean": -1.65, "tensor": [[-1.76, -0.53, -0.58], [-0.48, -1.62, -0.37], [-0.58, -0.4, -1.57]]}, {"site": "F", "mean": -1.15, "tensor": [[-1.01, 0, 0.36], [0, -0.99, 0], [0.26, 0, -1.45]]}], "infrared_active_frequencies_cm-1": [101, 198, 204, 238, 288, 302, 322, 364, 365, 388, 390, 419, 421, 468, 551, 571, 593, 617, 638, 646, 989, 1021, 1050, 1065], "permittivity_that_each_adds": [1.28, 0.13, 0.0, 0.16, 0.02, 0.01, 0.19, 0.17, 0.01, 0.54, 0.17, 0.79, 0.09, 0.26, 0.05, 0.07, 0.01, 0.15, 0.01, 0.03, 0.05, 0.13, 0.17, 0.11], "other_optical_frequencies_cm-1": [96, 133, 172, 198, 216, 296, 303, 323, 327, 345, 378, 438, 503, 526, 603, 617, 628, 990, 1005, 1034, 1111], "highest_polar_longitudinal_frequency_cm-1": 1173}, "structure": {"cell": {"a": 6.414, "b": 8.228, "c": 6.879, "beta": 115.46}, "sites": [["Na", "4e", 0, 0.332, 0.25], ["Al", "4a", 0, 0, 0], ["P", "4e", 0, 0.6828, 0.25], ["O", "8f", 0.0947, 0.2095, 0.6217], ["O", "8f", 0.1916, 0.43, 0.9027], ["F", "4e", 0, 0.07, 0.25]], "relaxed_in": "r²SCAN", "starting_structure": "a measured one from the Crystallography Open Database"}, "ground_state": {"method": "r²SCAN", "program": "dft", "energy_above_hull_meV_per_atom": 0, "magnetic_order": "none"}, "notes_on_the_results": {"notes": ["Of the 4.59 that the ions add to the mean permittivity, 1.28 comes from the vibration at 101 cm⁻¹ (kinetic energy 85% Na), 0.79 from that at 419 cm⁻¹ (61% Al and 34% O) and 0.54 from that at 388 cm⁻¹ (49% Al, 27% O and 14% Na). The polar vibrations' mean frequency, weighted by what each adds and taken over inverse squares, is 176 cm⁻¹.", "The lowest optical vibration's kinetic energy is 86% Na and 11% O, and the highest one's 60% O and 38% P.", "The structure's symmetry forbids piezoelectricity."]}, "run_times": {"this_property": ["r²SCAN DFPT Γ-point phonons, permittivity and Born charges with their ground state (16 atoms, 63 k-points, further k-points of its own for the field's response): 27 s on 16 vCPUs (AMD EPYC)."]}}